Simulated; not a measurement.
{"material": "amorphous SiO₂/largely crystalline HfO₂ with an oxide layer of 75% Ti and 25% Eu", "family": "dipole layers between amorphous silica and largely crystalline hafnia", "design": {"dopant": "Eu", "codopant": "Ti", "share": 75}, "added_cations_1e14_per_cm2": {"Eu": 1.81, "Ti": 5.44}, "method": "Learned potentials made this structure. NEP89 quenched the two films, and PET-MAD relaxed them, and then, with every mass set to 25 u, melted the middle of the stack at 5000 K, held it at 3200 K for 4.5 ps, cooled it to 1400 K in 9 ps and then to 100 K, and relaxed it. r²SCAN in VASP at 420 eV (PAW, Γ point, dipole correction) then relaxed it for up to 12 steps, towards 0.12 eV/Å. Atoms tagged 0 stayed where the potentials put them, and those tagged 2 moved as one body. A threshold shift is the vacuum step of a blank, which is the same stack with a layer of HfO₂, less this stack's. The learned potential is poor for open 4f shells, so it melted Y in place of Eu, and only the DFT relaxation tells the two apart. There Eu is trivalent, with its 4f electrons held in the core, so their levels are left out of the gap. Our DFT code has no PAW file of Eu, Gd or Yb with 4f in the core, so VASP calculated these cells. The undoped ones are our DFT code's.", "check_against_measurements": "This method missed its check: for six elements, differences between mean shifts were 0.32 V off, where 0.25 was allowed and predicting no change gives 0.44. That supports a large change's direction, and not its size. The other quantities are unchecked. No measured shift was compared for Eu. Measured with Ti alone, in other stacks: about +0.25 V for 1 nm of its oxide (Maeng et al., Applied Physics Letters 96, 082905, 2010).", "limits": "There is no silicon channel, gate metal or fixed charge, and the layer was put at the interface by hand. The potentials have no explicit long-range electrostatics. PET-MAD's energies favour large dipoles more than r²SCAN's do, so it probably exaggerates differences between layers. The slab's free faces can set its gap. The melt's height is fixed by an assumed volume for each oxide, which the added thickness mostly repeats.", "note": "This is one small glass. Its step scatters from glass to glass by 0.6 to 1.2 V, depending on the layer, so only the mean of many is a prediction. A state's shares are of its weight inside VASP's PAW spheres, and another division would give other shares.", "zero_of_the_shifts": "The blank only adds HfO₂ to HfO₂, which should shift nothing, yet its vacuum step lies 0.26 ± 0.05 V from that of the stack with no layer, for an unknown cause. So the zero of these shifts is unsure by about that much, and those from the blank were mostly more negative than the measured ones. This layer's mean shift is negative from the blank and positive from the stack with no layer, so the calculation doesn't show which way it moves a threshold.", "threshold_shift_of_all_cells_V": {"mean": -0.197, "standard_error": 0.057, "cells": 125, "mean_from_the_stack_with_no_layer": 0.061}, "r2SCAN": {"vacuum_step_hafnia_less_silica_eV": -2.088, "slab_gap_eV": 2.922, "highest_filled_state_shares": {"Si": 0.01, "O": 0.94, "Hf": 0.0, "Ti": 0.01, "Eu": 0.04}, "lowest_empty_state_shares": {"Si": 0.01, "O": 0.1, "Hf": 0.02, "Ti": 0.88, "Eu": 0.0}, "threshold_shift_V": -0.054, "largest_force_left_eV_per_angstrom": 0.1, "dopants": {"Eu": {"effective_coordination_number": 4.66, "oxygen_bond_angstrom": 2.275, "share_of_its_oxygens_on_Si": 0.38, "share_of_its_oxygens_on_Hf": 0.38}, "Ti": {"effective_coordination_number": 4.2, "oxygen_bond_angstrom": 1.862, "share_of_its_oxygens_on_Si": 0.48, "share_of_its_oxygens_on_Hf": 0.43}}, "Si_O_Si_bridges": 40, "oxygens_on_one_Si": 16, "O_O_bonds": 0}, "structure_from_the_learned_potentials": {"cell_angstrom": [10.5, 10.5, 29.0], "elements": "Si Si O O O Si O Si Si O O Si O O Si O O O O O O Si O O Si Si Si Si O O O Si O O O O Si O Si O O O O O Si O O O Si O O Si O Si O O Si O O O Si O Si O O O O O Si O Si O Hf O Hf O O O O O O O O O Hf Hf Hf Hf O O O O O O O Hf Hf Hf O O O O O Hf Hf O O O O Hf O Hf O O O Hf O Hf Hf O Hf O O Hf O O O O Hf Hf Hf O Hf O O O O O Hf O Hf O O O O O O Ti O O O O Ti O Ti Ti O Ti O Eu Eu O Ti O O O O", "tags": "11010011101110000100101101000010011000100000001101111100010111110011101111111111112121212122211211222122222122221212212212121221212111212111122211111111111111111111111", "positions_angstrom": [[0.102, 8.042, 11.932], [5.728, 7.546, 9.566], [6.332, 1.3, 5.202], [2.523, 4.744, 12.702], [5.314, 8.679, 8.41], [4.929, 1.329, 6.056], [3.786, 2.263, 11.294], [7.583, 3.779, 10.494], [2.7, 0.545, 13.856], [9.841, 3.925, 6.929], [8.409, 2.649, 11.346], [8.25, 6.04, 12.466], [0.331, 4.625, 11.882], [1.359, 10.039, 5.449], [8.41, 9.022, 7.396], [3.289, 8.158, 5.629], [5.456, 6.79, 6.425], [1.423, 7.124, 11.724], [3.045, 9.826, 7.642], [9.927, 9.384, 6.967], [4.49, 6.547, 9.993], [8.284, 3.799, 7.391], [1.94, 0.925, 9.865], [8.799, 5.166, 13.704], [10.483, 0.13, 6.094], [10.308, 10.029, 14.263], [7.74, 1.018, 5.976], [6.879, 6.454, 7.12], [4.402, 2.863, 6.136], [0.426, 1.409, 6.964], [9.792, 0.812, 9.675], [3.821, 6.833, 6.408], [3.861, 0.31, 5.366], [6.025, 3.354, 10.605], [0.705, 2.111, 11.672], [8.003, 7.577, 6.791], [0.567, 2.962, 7.355], [3.082, 6.84, 7.886], [0.548, 1.745, 10.056], [7.867, 2.301, 6.963], [8.279, 9.181, 8.988], [9.19, 0.723, 5.223], [6.716, 6.516, 8.739], [3.444, 5.372, 5.782], [4.472, 10.071, 8.415], [1.948, 3.514, 6.781], [5.874, 8.384, 14.709], [4.264, 10.438, 10.005], [2.856, 9.693, 6.011], [7.753, 5.205, 11.214], [6.033, 1.433, 12.45], [3.427, 5.782, 9.073], [7.031, 6.895, 13.117], [6.653, 6.968, 14.688], [8.104, 3.951, 8.983], [0.556, 2.949, 8.973], [3.469, 4.04, 6.731], [9.331, 0.548, 13.544], [7.447, 10.14, 6.758], [5.432, 3.377, 17.179], [5.225, 2.773, 11.91], [2.892, 0.026, 12.268], [1.633, 5.534, 11.535], [9.321, 7.103, 11.978], [3.98, 4.497, 8.236], [5.157, 0.792, 7.589], [2.215, 5.321, 10.042], [8.049, 10.365, 11.373], [3.2, 0.833, 10.843], [7.414, 4.981, 6.695], [9.065, 9.949, 10.202], [10.341, 9.061, 10.718], [6.05, 5.271, 17.156], [4.675, 5.174, 18.915], [7.736, 6.999, 19.615], [2.248, 6.141, 18.347], [6.304, 0.126, 19.331], [2.644, 3.283, 17.041], [0.037, 2.808, 17.666], [4.025, 9.198, 18.664], [2.591, 8.396, 16.608], [4.101, 1.309, 18.123], [2.39, 9.565, 23.789], [7.331, 5.24, 18.726], [2.388, 2.881, 22.264], [8.924, 3.834, 18.351], [5.887, 8.13, 22.27], [9.382, 7.844, 16.663], [4.138, 6.726, 21.784], [5.315, 2.49, 19.942], [9.389, 9.561, 23.794], [7.638, 9.248, 21.977], [2.387, 1.505, 23.736], [9.837, 5.413, 19.162], [4.162, 6.898, 13.054], [4.14, 0.216, 23.361], [1.97, 9.406, 18.343], [8.1, 0.886, 19.818], [2.388, 6.755, 23.739], [0.638, 9.248, 21.974], [0.641, 6.728, 21.783], [9.446, 7.826, 20.278], [0.638, 3.998, 21.971], [5.888, 2.882, 22.264], [7.639, 0.214, 23.362], [2.386, 4.313, 23.79], [7.637, 6.728, 21.783], [2.306, 2.93, 20.035], [4.137, 1.477, 21.78], [7.639, 5.465, 23.363], [0.641, 1.476, 21.778], [9.388, 2.881, 22.264], [9.409, 2.663, 20.124], [5.89, 4.31, 23.793], [5.146, 7.113, 17.438], [4.138, 5.465, 23.365], [7.64, 1.477, 21.779], [4.186, 7.122, 19.277], [0.639, 5.464, 23.362], [9.389, 6.752, 23.737], [0.746, 1.592, 19.463], [4.139, 3.999, 21.976], [2.362, 7.939, 20.122], [9.388, 8.131, 22.268], [5.922, 7.752, 20.155], [4.142, 9.251, 21.972], [9.388, 1.501, 23.732], [7.832, 6.904, 15.762], [2.39, 8.131, 22.267], [4.364, 0.491, 19.909], [0.639, 0.216, 23.36], [0.388, 8.179, 18.188], [3.811, 3.391, 18.716], [2.525, 2.181, 14.014], [5.888, 9.559, 23.798], [0.282, 6.455, 16.153], [9.389, 4.311, 23.791], [9.842, 0.135, 19.485], [1.353, 2.21, 16.192], [9.687, 9.456, 15.632], [0.635, 6.79, 19.651], [5.89, 1.499, 23.731], [7.639, 3.999, 21.974], [5.886, 6.75, 23.739], [8.131, 4.222, 16.5], [3.011, 5.644, 15.357], [2.264, 0.222, 19.916], [1.147, 3.307, 12.961], [6.085, 8.288, 10.919], [1.365, 0.66, 17.533], [7.855, 2.574, 14.097], [3.869, 10.215, 14.55], [7.927, 1.354, 12.526], [5.006, 3.916, 13.021], [5.987, 1.609, 17.7], [2.028, 6.596, 16.537], [1.248, 0.267, 14.668], [8.814, 3.781, 14.825], [0.186, 3.209, 14.649], [5.03, 8.819, 12.671], [4.768, 9.206, 16.4], [6.117, 0.447, 16.47], [4.084, 5.356, 13.837], [5.73, 5.663, 15.093], [0.31, 8.805, 13.331], [8.038, 8.123, 18.082], [7.748, 2.092, 18.279]]}, "structure_after_r2SCAN": {"cell_angstrom": [10.5, 10.5, 29.0], "elements": "Si Si O O O Si O Si Si O O Si O O Si O O O O O O Si O O Si Si Si Si O O O Si O O O O Si O Si O O O O O Si O O O Si O O Si O Si O O Si O O O Si O Si O O O O O Si O Si O Hf O Hf O O O O O O O O O Hf Hf Hf Hf O O O O O O O Hf Hf Hf O O O O O Hf Hf O O O O Hf O Hf O O O Hf O Hf Hf O Hf O O Hf O O O O Hf Hf Hf O Hf O O O O O Hf O Hf O O O O O O Ti O O O O Ti O Ti Ti O Ti O Eu Eu O Ti O O O O", "tags": "11010011101110000100101101000010011000100000001101111100010111110011101111111111112121212122211211222122222122221212212212121221212111212111122211111111111111111111111", "positions_angstrom": [[0.061, 8.072, 11.881], [5.731, 7.537, 9.547], [6.332, 1.3, 5.202], [2.489, 4.841, 12.663], [5.314, 8.679, 8.41], [4.929, 1.329, 6.056], [3.706, 2.307, 11.217], [7.505, 3.802, 10.453], [2.689, 0.651, 13.799], [9.841, 3.925, 6.929], [8.334, 2.717, 11.363], [8.206, 6.076, 12.333], [0.307, 4.692, 11.799], [1.359, 10.039, 5.449], [8.41, 9.022, 7.396], [3.289, 8.158, 5.629], [5.456, 6.79, 6.425], [1.41, 7.2, 11.662], [3.045, 9.826, 7.642], [9.927, 9.384, 6.967], [4.496, 6.548, 9.991], [8.284, 3.799, 7.391], [1.868, 0.873, 9.84], [8.712, 5.131, 13.539], [10.483, 0.13, 6.094], [10.28, 10.105, 14.159], [7.74, 1.018, 5.976], [6.879, 6.454, 7.12], [4.402, 2.863, 6.136], [0.426, 1.409, 6.964], [9.696, 0.873, 9.684], [3.821, 6.833, 6.408], [3.861, 0.31, 5.366], [5.961, 3.322, 10.495], [0.684, 2.152, 11.63], [8.003, 7.577, 6.791], [0.567, 2.962, 7.355], [3.082, 6.84, 7.886], [0.505, 1.742, 10.034], [7.867, 2.301, 6.963], [8.279, 9.181, 8.988], [9.19, 0.723, 5.223], [6.716, 6.516, 8.739], [3.444, 5.372, 5.782], [4.472, 10.071, 8.415], [1.948, 3.514, 6.781], [5.944, 8.521, 14.594], [4.244, 10.447, 10.006], [2.856, 9.693, 6.011], [7.593, 5.252, 11.129], [5.933, 1.455, 12.392], [3.434, 5.787, 9.063], [7.07, 7.011, 13.001], [6.692, 7.09, 14.56], [8.104, 3.951, 8.983], [0.556, 2.949, 8.973], [3.469, 4.04, 6.731], [9.37, 0.637, 13.379], [7.447, 10.14, 6.758], [5.376, 3.511, 16.984], [5.157, 2.804, 11.824], [2.873, 0.084, 12.237], [1.615, 5.609, 11.48], [9.335, 7.061, 11.811], [3.98, 4.497, 8.236], [5.157, 0.792, 7.589], [2.2, 5.35, 10.005], [7.926, 10.386, 11.351], [3.147, 0.856, 10.793], [7.414, 4.981, 6.695], [8.992, 9.995, 10.206], [10.293, 9.16, 10.736], [6.04, 5.372, 17.011], [4.648, 5.266, 18.748], [7.705, 7.115, 19.412], [2.244, 6.263, 18.181], [6.299, 0.218, 19.124], [2.602, 3.376, 16.894], [-0.005, 2.898, 17.488], [4.012, 9.292, 18.55], [2.611, 8.53, 16.468], [4.127, 1.387, 17.896], [2.376, 9.657, 23.566], [7.322, 5.338, 18.579], [2.374, 2.973, 22.04], [8.916, 3.944, 18.19], [5.874, 8.222, 22.046], [9.398, 7.975, 16.5], [4.124, 6.818, 21.56], [5.292, 2.587, 19.729], [9.376, 9.653, 23.571], [7.624, 9.34, 21.753], [2.374, 1.597, 23.513], [9.868, 5.525, 18.903], [4.197, 7.03, 12.958], [4.126, 0.308, 23.138], [1.968, 9.511, 18.168], [8.076, 0.992, 19.608], [2.375, 6.847, 23.516], [0.625, 9.34, 21.75], [0.628, 6.819, 21.559], [9.424, 7.908, 20.07], [0.624, 4.09, 21.748], [5.875, 2.974, 22.04], [7.626, 0.306, 23.139], [2.372, 4.405, 23.567], [7.623, 6.82, 21.56], [2.286, 3.032, 19.833], [4.124, 1.569, 21.556], [7.625, 5.557, 23.139], [0.627, 1.568, 21.555], [9.375, 2.973, 22.04], [9.399, 2.777, 19.932], [5.876, 4.402, 23.569], [5.178, 7.208, 17.313], [4.124, 5.557, 23.141], [7.626, 1.569, 21.556], [4.163, 7.204, 19.106], [0.626, 5.556, 23.138], [9.375, 6.844, 23.513], [0.732, 1.693, 19.268], [4.125, 4.091, 21.752], [2.333, 8.044, 19.93], [9.375, 8.223, 22.044], [5.904, 7.844, 19.965], [4.128, 9.343, 21.749], [9.375, 1.593, 23.509], [7.914, 6.997, 15.58], [2.376, 8.223, 22.043], [4.361, 0.585, 19.697], [0.626, 0.308, 23.136], [0.38, 8.303, 18.006], [3.793, 3.491, 18.518], [2.49, 2.282, 13.971], [5.874, 9.651, 23.574], [0.292, 6.604, 15.94], [9.376, 4.403, 23.567], [9.823, 0.26, 19.292], [1.324, 2.296, 16.047], [9.632, 9.64, 15.556], [0.618, 6.905, 19.447], [5.876, 1.591, 23.508], [7.626, 4.091, 21.75], [5.872, 6.842, 23.515], [8.078, 4.331, 16.368], [3.043, 5.747, 15.247], [2.267, 0.34, 19.717], [1.102, 3.389, 12.886], [6.16, 8.293, 10.858], [1.358, 0.765, 17.374], [7.77, 2.521, 14.111], [3.877, 10.4, 14.531], [7.855, 1.392, 12.501], [4.994, 3.994, 12.895], [5.996, 1.773, 17.472], [2.033, 6.735, 16.368], [1.231, 0.316, 14.544], [8.753, 3.8, 14.721], [0.13, 3.275, 14.552], [5.105, 9.036, 12.538], [4.855, 9.377, 16.315], [6.246, 0.63, 16.233], [4.106, 5.472, 13.716], [5.746, 5.803, 14.966], [0.193, 8.784, 13.32], [8.018, 8.222, 17.884], [7.73, 2.226, 18.12]]}, "run_times": ["melt and quench of 2 cells with the learned potential PET-MAD, 64 runs (167 atoms): 2,162 to 5,588 s each on 4 vCPUs (AMD EPYC, Intel Xeon).", "r²SCAN relaxation in VASP, 128 runs (167 atoms): 905 to 18,581 s each on 16 vCPUs (AMD EPYC, Intel Xeon).", "HSE06 single point in VASP, 4 runs (167 atoms): 1,545 to 2,309 s each on 16 vCPUs (AMD EPYC)."]}